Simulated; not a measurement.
{"formula": "Cu3Cr4(PO4)6", "space_group": "P-1", "property": "band gap", "method": {"name": "HSE06, without phonons or spin–orbit coupling", "program": "dft", "known_error": "In our tests on 44 magnetic insulators of 3d metals, HSE06 missed the measured gap, mostly an edge of absorption, by 0.7 eV on average, and was usually too wide."}, "notes": ["Whether the gap is direct is judged in the zone of the magnetic cell, which is twice as large as the crystal's primitive cell and folds its bands.", "Excitations within a partly filled d shell can absorb light far below this gap.", "The remaining notes are on the crystal's structure and ground state.", "r²SCAN binds monovalent Cu in oxides too weakly against divalent Cu and the metal, by about 0.1 eV for each Cu atom in our test against measurement. So it makes Cu₂O unstable against CuO and Cu, though the real one is stable.", "r²SCAN+U can choose the wrong magnetic order, or give one to a crystal that really has none."], "values": {"band_gap_eV": 3.25, "gap_type": "indirect, but nearly direct", "least_direct_gap_eV": 3.26, "sizes_of_the_largest_moments_within_atomic_spheres_μB": {"Cr": 2.38, "Cu": 0.81}}, "structure": {"cell": {"a": 6.23, "b": 7.824, "c": 9.296, "alpha": 106.66, "beta": 107.17, "gamma": 100.71}, "sites": [["Cu", "1a", 0, 0, 0], ["Cu", "2i", 0.288, 0.8182, 0.3008], ["Cr", "2i", 0.0476, 0.7098, 0.5205], ["Cr", "2i", 0.3811, 0.4582, 0.1087], ["P", "2i", 0.097, 0.6047, 0.8371], ["P", "2i", 0.2234, 0.145, 0.7636], ["P", "2i", 0.3994, 0.2377, 0.3694], ["O", "2i", 0.0086, 0.1872, 0.6563], ["O", "2i", 0.078, 0.5537, 0.6582], ["O", "2i", 0.1167, 0.5246, 0.1566], ["O", "2i", 0.1249, 0.8061, 0.9195], ["O", "2i", 0.2042, 0.9424, 0.6981], ["O", "2i", 0.2227, 0.202, 0.9378], ["O", "2i", 0.2497, 0.292, 0.4662], ["O", "2i", 0.287, 0.0347, 0.245], ["O", "2i", 0.3165, 0.5492, 0.922], ["O", "2i", 0.36, 0.739, 0.5014], ["O", "2i", 0.442, 0.3626, 0.2763], ["O", "2i", 0.4545, 0.262, 0.7622]], "relaxed_in": "r²SCAN+U (U = 1 eV on Cr)", "starting_structure": "a calculated one from the Open Quantum Materials Database"}, "ground_state": {"method": "r²SCAN+U", "program": "dft", "energy_above_hull_meV_per_atom": 4, "band_gap_eV": 1.03, "magnetic_order": "antiferromagnetic"}, "run_times": {"this_property": ["HSE06 single point (74 atoms, 8 k-points, spin-polarised): 79 s on 32 vCPUs (AMD EPYC)."]}}